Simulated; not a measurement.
{"formula": "Hg2CdZnS4", "space_group": "I-42m", "property": "point defect", "of": {"defect": "interstitial H"}, "method": {"name": "HSE06 supercell at one k-point, with the atoms held where r²SCAN left them after a search in PBEsol, and corrected for its size", "program": "VASP 6.6.1, with our DFT code for the band gap and the permittivities, and pydefect 0.10.1 for the correction", "known_error": "Hydrogen's levels were 0.09 eV from measured ones on average in eight semiconductors."}, "notes": ["Charges from +1 to −1 were calculated, in a supercell of 48 atoms whose images lie 10.8 Å apart. There, at one mean-value k-point, away from Γ, VASP relaxed ten defect structures with PBEsol, and then, with r²SCAN, the best at each charge that the defect held. A relaxation stops, often at its first step in the second functional, once it is predicted to gain under 4 meV more in the first or 8 meV in the second, and that gain is counted. One that runs out of steps may have up to 50 meV left. The size correction (after Kumagai and Oba) uses a static permittivity of 12.9 to 16.5 by axis.", "Only its likeliest places were calculated, so a lower one may have been missed. Only the nearest neighbours are listed, so longer bonds may be left out.", "A shallow level's depth isn't the hybrid's own, since the model takes its mass and permittivity from the study in r²SCAN."], "caution": "Some of these results are doubtful; see the notes after them.", "structure": {"cell": {"a": 5.783, "c": 11.514}, "sites": [["Hg", "4d", 0, 0.5, 0.25], ["Cd", "2a", 0, 0, 0], ["Zn", "2b", 0, 0, 0.5], ["S", "8i", 0.2349, 0.2349, 0.3835]], "relaxed_in": "r²SCAN", "starting_structure": "a calculated one from the Alexandria database"}, "values": {"host_band_gap_eV": 1.37, "stable_charges": [1, 0], "transition_levels": [{"charges": "+1/0", "above_valence_band_eV": 1.37, "below_conduction_band_eV": 0.0, "kind": "shallow donor"}]}, "ground_state": {"method": "r²SCAN", "program": "our DFT code", "energy_above_hull_meV_per_atom": 24, "magnetic_order": "none"}, "repeats": [{"of": "the study of a defect in HSE06", "report": ["Our DFT code repeated one HSE06 run for each charge that counts, on the structure that was picked from VASP's runs, with its own PAW files. Counting from the valence-band top, it has (+1/0) shallow, under 0.01 eV from the conduction-band bottom by a hydrogen-like model (shallow, under 0.01 eV from the conduction-band bottom by a hydrogen-like model). VASP's values are in brackets. Any hydrogen-like estimate comes from our DFT code's own mass. The gap, the step from the supercell's k-point to the true valence-band top and the permittivity weren't repeated. Our DFT code's orbitals weren't examined, so VASP's runs decide which states count. A shallow level is a hydrogen-like estimate, and the search for a deeper state wasn't repeated.", "VASP finds no acceptor level, and the states that our DFT code repeated give none.", "The repeat doesn't remove any doubt that the notes give."], "run_times": {"this_calculation": ["Our DFT code, HSE06 single point, 2 runs (1 k-point): 40 s (48 atoms) and 50 s (49 atoms, charged cell) on 16 vCPUs (AMD EPYC).", "pydefect, finite-size charge corrections: 2 s on 4 vCPUs (Intel Xeon).", "Our DFT code, r²SCAN single point with band energies (8 atoms, 5×5×5 k-mesh, bands at 26 k-points): 11 s on 4 vCPUs (AMD EPYC).", "Together these used 25 vCPU-minutes."]}}], "notes_on_the_results": {"notes": ["VASP then ran HSE06 on two of the defect's structures and on the perfect cell, with the atoms held. Those are the states that were stable in r²SCAN or might become so, and the hybrid hasn't tested any other charge. The valence-band top is the perfect cell's highest level, moved by r²SCAN's step from its k-point to the true top, and the gap of 1.4 eV is HSE06's by our DFT code. These values leave out spin–orbit coupling, which hardly changes the ground state's gap.", "As the Fermi level rises through the gap, the defect's charge goes from +1 to 0. (+1/0) is shallow: no deeper state of its electron was found, and a hydrogen-like model with a calculated band mass of 0.12 free-electron masses binds it by under 0.01 eV. No negative state was found to be stable in the gap.", "Counting from the valence-band top, the study from r²SCAN's energies, in the same gap, has (+1/0) shallow, under 0.01 eV from the conduction-band bottom by a hydrogen-like model.", "At a charge of +1, it has 1 S at 1.32 Å.", "In HSE06 some of the charge is in a band at a charge of 0, so that state is left out.", "These further numbers aren't settled. A state at a charge of 0 isn't counted, since some of the charge is in a band. If it is counted, then by HSE06's own states, at +1 and 0, (+1/0) lies 0.94 eV inside the conduction band. The energy of so spread an electron depends on the cell. At its one k-point, the perfect crystal's lowest empty level lies 1.10 eV above the conduction-band bottom, and the electron gains up to 0.11 eV by exchange with itself.", "The remaining notes are on the crystal's structure and ground state.", "Without spin–orbit coupling, a narrow gap in r²SCAN of a compound of Sb, Te, Hg or Tl can be too wide as well as too narrow."]}, "run_times": {"this_property": ["Our DFT code, HSE06 single point (8 atoms, 75 k-points): 32 s on 16 vCPUs (AMD EPYC).", "Our DFT code, r²SCAN single point with band energies (8 atoms, 5×5×5 k-mesh, bands at 4 k-points): 8 s on 4 vCPUs (AMD EPYC).", "Our DFT code, r²SCAN DFPT Γ-point phonons, permittivity and Born charges with their ground state (8 atoms, 200 k-points, further k-points of its own for the field's response): 52 s on 16 vCPUs (AMD EPYC).", "pydefect, finite-size charge corrections, 11 runs: 2 s each on 4 vCPUs (AMD EPYC), summing to 22 s.", "Its runs, timed or not, include those on the perfect crystal, and the semilocal search for the defect's structures."]}}